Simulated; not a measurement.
{"formula": "TlCo2S2", "space_group": "I4/mmm", "property": "magnetic moments under pressure", "method": {"name": "r²SCAN, from cells of slightly less and more volume with the shape and atoms relaxed, at 0 K", "program": "dft", "known_error": "In our tests of r²SCAN on three strongly magnetic metals, the net moment's fall with pressure was within 12% of the measured one in two of them, but three times too small in YFe₂, and in 29 crystals whose d ln m/d ln V was 1 or more, another meta-GGA found no magnetic order in half, and typically differed by a factor of two in the rest."}, "notes": ["The values leave out spin–orbit coupling.", "The remaining notes are on the crystal's structure and ground state.", "r²SCAN can give a metal moments that are too large, or that the real one lacks, and can choose the wrong order.", "r²SCAN puts the magnetic metals Cr, Fe and Co too low in energy beside many of their compounds, so this crystal's energy above the hull may be too high."], "caution": "The crystal's structure or ground state is in some doubt; see the notes after the results.", "structure": {"cell": {"a": 3.656, "c": 14.092}, "sites": [["Tl", "2a", 0, 0, 0], ["Co", "4d", 0, 0.5, 0.25], ["S", "4e", 0, 0, 0.3514]], "relaxed_in": "r²SCAN", "starting_structure": "a measured one from the Crystallography Open Database"}, "values": {"log_moment_slope_with_log_volume": 0.09, "hydrostatic_bulk_modulus_GPa": 53.0}, "ground_state": {"method": "r²SCAN", "program": "dft", "energy_above_hull_meV_per_atom": 54, "magnetic_order": "antiferromagnetic"}, "notes_on_the_results": {"notes": ["With 2% less and more volume (steps of 0.02 in ln V), and the shape and atoms relaxed, in the same magnetic order, the pressure changes by +1.11 and −1.01 GPa, which is a bulk modulus of 53.0 GPa. Each 1% of volume changes a by 0.27% and c by 0.46%.", "The integral of the spin density's size, which is 1.03 μB per atom, changes by −0.20% when squeezed and by +0.17% when stretched, so d ln m/d ln V is 0.09.", "The remaining notes are on the crystal's structure and ground state.", "Its cell's c ends 9% longer than in the measured structure from which it began, which is beyond the usual error."]}, "run_times": {"this_property": ["r²SCAN relaxation in a fixed cell, 5 runs (10 atoms, 484 k-points, spin-polarised): from 14 s to 18 s (both of those: 2 steps) on 16 vCPUs (AMD EPYC), summing to 78 s."]}}